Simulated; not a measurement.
{"formula": "MnTaS4", "space_group": "P2/m", "property": "orbital make-up of the electronic states", "method": {"name": "r²SCAN+rVV10, with Löwdin's projections of the states", "program": "our DFT code", "known_error": "In our tests on 61 crystals, our DFT code and VASP agreed within 0.05 eV on a centre and 1 point on a share nine times in ten, but another choice of orbitals often changes a share by 10 to 60% of itself, and typically moves a centre by 0.1 eV, or by 0.3 for an early metal's d and 0.7 for a metal's p."}, "notes": ["Our DFT code projects the states on free atoms' orbitals, made orthogonal by Löwdin's method, and our own script averages over energy, so counts and shares are approximate.", "A shell's centre is the mean energy of the middle 80% of its filled states, over all its element's atoms, and its marks are the means around their 10% and 90% points. Its count includes its share of the bonds, so a formally empty shell has one too.", "Energies are from the Fermi level, and states are counted down to −12 eV, or −17 for Ta 5d and S 3p. A shell may have gaps between its marks, so its centre is a mean and needn't be a level. Weight in a distant band can pull a mark far out, and the centre too.", "Densities of states are of both spins, and are converged to about 5%, except beside narrow peaks and in dips. Those at the Fermi level are averaged over about 0.1 eV, so beside a steep edge they take in its tail.", "The rest of the states lies in shells that aren't named, such as most elements' outer s, or in no orbital, as between the atoms. Most metals' empty p shells aren't projected on, so their neighbours' counts and shares take in part of that weight.", "These states are calculated without spin–orbit coupling, which would split Ta 5d.", "The remaining notes are on the crystal's structure and ground state.", "Without a U, r²SCAN+rVV10 can turn an insulating sulfide or selenide with moments into a metal, as r²SCAN did GaV₄S₈ in our tests, though most such metals had no gap in HSE06 either.", "r²SCAN+rVV10 can give a metal moments that are too large, or that the real one lacks, and can choose the wrong order."], "values": {"filled_shells": {"Mn 3d": {"electrons_per_atom": 5.3, "centre_eV": -3.73, "lower_mark_eV": -5.2, "upper_mark_eV": -1.8}, "Ta 5d": {"electrons_per_atom": 3.6, "centre_eV": null, "lower_mark_eV": null, "upper_mark_eV": -1.5}, "S 3p": {"electrons_per_atom": 4.5, "centre_eV": -3.55, "lower_mark_eV": -5.6, "upper_mark_eV": -1.5}}, "states_at_the_fermi_level_per_eV_per_atom": 0.29, "mean_states_per_eV_per_atom_in_ranges_from_the_fermi_level": {"−1.5 to 0 eV": 0.27, "−0.3 to 0 eV": 0.32, "0 to 0.3 eV": 0.32, "0 to 1.5 eV": 0.5}, "shares_at_the_fermi_level_percent": {"S 3p": 42, "Ta 5d": 32, "Mn 3d": 20, "the rest": 6}, "states_at_the_fermi_level_per_eV_per_atom_of_its_element": {"Mn 3d": 0.35, "Ta 5d": 0.56, "S 3p": 0.19}}, "structure": {"cell": {"a": 5.931, "b": 3.449, "c": 6.177, "beta": 108.23}, "sites": [["Mn", "1a", 0, 0, 0], ["Ta", "1e", 0.5, 0.5, 0], ["S", "2m", 0.2462, 0, 0.7577], ["S", "2n", 0.2453, 0.5, 0.237]], "relaxed_in": "r²SCAN+rVV10", "starting_structure": "a calculated one from the Alexandria database"}, "ground_state": {"method": "r²SCAN+rVV10", "program": "our DFT code", "energy_above_hull_meV_per_atom": 31, "magnetic_order": "ferromagnetic"}, "notes_on_the_results": {"notes": ["Part of Ta 5d lies far down, among the s bands, which pull its lower mark down to −11.3 eV, and can pull its centre too, which comes out at −4.66 eV, so neither is given as a value.", "Within 1.5 eV of the Fermi level the density of states, per eV and atom and averaged over about 0.1 eV, is highest (0.72) at +1.10 eV. Within 1.5 eV of the Fermi level it is lowest (0.11) at −0.70 eV."]}, "run_times": {"this_property": ["Our DFT code, r²SCAN+rVV10 single point with density of states (6 atoms, 420 k-points, 2,508-point k-mesh for the density of states, spin-polarised): 40 s on 16 vCPUs (AMD EPYC)."]}}